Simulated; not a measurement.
{"formula": "Mg3Al2Si3O12", "space_group": "Ia-3d", "property": "the elastic constants, and the bulk, shear and Young's moduli", "method": {"name": "small strains, starting from the crystal as relaxed in PBE+D3", "program": "our DFT code", "run_in": "PBE+D3", "as_run": ["Our DFT code strained the relaxed crystal, in PBE+D3."], "in_general": "The cell is strained slightly along each independent direction, its atoms are relaxed, and the elastic constants are read from the stresses, in the ground state's own method and magnetic order. The moduli are Hill's means for a dense polycrystal at 0 K. They say how a perfect crystal gives at first, and nothing of when it yields or breaks. Our DFT code, VASP or ABINIT gives the forces and stresses, and our own scripts fit the constants to them. Outside our DFT code they also relax the atoms, and they correct VASP's stress for its cutoff."}, "notes": ["Our DFT code strained the relaxed crystal, in PBE+D3."], "structure": {"cell": {"a": 11.481}, "sites": [["Mg", "24c", 0.125, 0, 0.25], ["Al", "16a", 0, 0, 0], ["Si", "24d", 0.375, 0, 0.25], ["O", "96h", 0.0326, 0.5514, 0.3467]], "relaxed_in": "PBE+D3", "starting_structure": "a measured one from the Crystallography Open Database"}, "values": {"bulk_modulus_in_GPa": 166, "shear_modulus_in_GPa": 89, "Young's_modulus_in_GPa": 226}, "notes_on_the_results": {"notes": ["Elastic constants in GPa (atoms relaxed under strains of about 1%): C₁₁ = 285, C₁₂ = 106, C₄₄ = 88.3.", "A polycrystal, by Hill's mean: bulk modulus 166 GPa, shear modulus 88.8 GPa, Young's modulus 226 GPa, Poisson's ratio 0.27."]}, "run_times": {"this_calculation": ["Our DFT code, PBE+D3 relaxation in a fixed cell for the elastic constants, 3 runs (80 atoms, 3×3×3 k-mesh): from 7 s (1 step) to 55 s (5 steps) on 16 vCPUs, summing to 96 s."]}}